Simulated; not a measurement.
{"formula": "Ni14CuGa", "space_group": "Amm2", "property": "relaxed structure and formation energy", "method": {"name": "r²SCAN", "program": "dft", "known_error": "On magnetic metals in our tests, it missed measured formation enthalpies by 0.08 eV per atom and volumes by 2% on average. Its competing phases and elements may have used any of our builds. Put on one zero, their energies agreed within 0.13 meV per atom in nine of ten, but about one magnetic run in fifty ended in another state."}, "notes": ["A learned potential took the relaxation's first steps, and DFT finished it. No distortion of lower symmetry was looked for, except any that an order of spins or orbitals brings, so the crystal may be unstable against one.", "The hull is built from a list of measured and predicted phases of these elements, in the same method. Most of those were relaxed by a learned potential and then loosely by DFT, which in a few left the potential's cell as it was.", "In our tests the cohesive energies of 22 transition metals missed by 0.4 eV per atom on average, and a compound carries its elements' errors in proportion.", "The states at the Fermi level are averaged over about 0.1 eV.", "A label such as Ni1 counts that element's sites, in the structure's order.", "The formation energy is relative to ferromagnetic fcc Ni, fcc Cu and α-Ga.", "Our list of phases has no other structure of this formula, so none was compared.", "r²SCAN can give a metal moments that are too large, or that the real one lacks, and can choose the wrong order."], "values": {"formation_energy_eV_per_atom": -0.03, "energy_above_hull_meV_per_atom": 39, "cohesive_energy_eV_per_atom": 4.52, "band_gap_eV": 0.0, "states_at_fermi_level_per_eV_per_atom": 1.07, "unenhanced_sommerfeld_coefficient_mJ_per_K2_per_mol_of_atoms": 2.51, "density_g_per_cm3": 9.24, "volume_Å3_per_atom": 10.73, "magnetic_order": "ferromagnetic", "kind_of_order_is_decided_in_this_method": true, "net_moment_μB_per_formula_unit": 8.92, "dimensions_of_bonding": 3, "is_polar": true, "nearest_neighbours_Å": {"Ni–Ga": 2.46, "Ni–Ni": 2.46, "Ni–Cu": 2.47}, "neighbours": {"Ni1, Ni2 and Ni5": "12 Ni at 2.46 to 2.48 Å [anticuboctahedron]", "Ni3": "11 Ni at 2.46 to 2.49 Å and 1 Cu at 2.50 Å [cuboctahedron]", "Ni4": "11 Ni at 2.46 to 2.49 Å and 1 Ga at 2.49 Å [cuboctahedron]", "Ni6": "2 Ga at 2.46 and 2.48 Å, 8 Ni (1 at 2.46, 1 at 2.48 and 6 at 2.49 Å) and 2 Cu at 2.47 Å [anticuboctahedron]", "Ni7": "10 Ni at 2.46 to 2.49 Å, 1 Cu at 2.50 Å and 1 Ga at 2.50 Å [cuboctahedron]", "Cu": "10 Ni (4 at 2.47 and 6 at 2.50 Å) and 2 Ga at 2.47 Å [anticuboctahedron]", "Ga": "10 Ni at 2.46 to 2.50 Å and 2 Cu at 2.47 Å [anticuboctahedron]"}, "lowest_mixture_of_other_formulas": [{"formula": "Ni", "share_of_atoms": 0.688}, {"formula": "Ni3Ga", "space_group": "Pm-3m", "share_of_atoms": 0.25, "formation_energy_eV_per_atom": -0.278, "structure_is_from": "the Materials Project"}, {"formula": "Cu", "share_of_atoms": 0.062}], "energy_above_that_mixture_meV_per_atom": 39}, "structure": {"cell": {"a": 8.111, "b": 4.949, "c": 8.552}, "sites": [["Ni", "2a", 0, 0, 0], ["Ni", "2a", 0, 0, 0.5001], ["Ni", "4c", 0.248, 0, 0.1662], ["Ni", "4c", 0.2486, 0, 0.666], ["Ni", "4d", 0, 0.2499, 0.7494], ["Ni", "4e", 0.5, 0.249, 0.0829], ["Ni", "8f", 0.247, 0.2498, 0.4171], ["Cu", "2b", 0.5, 0, 0.3336], ["Ga", "2b", 0.5, 0, 0.8336]], "relaxed_in": "r²SCAN", "before_relaxation": {"source": "a calculated one from the Alexandria database", "space_group": "Amm2", "cell": {"a": 8.191, "b": 5.01, "c": 8.647}, "sites": [["Ni", "2a", 0, 0, 0], ["Ni", "2a", 0, 0, 0.5002], ["Ni", "4c", 0.2475, 0, 0.1663], ["Ni", "4c", 0.2484, 0, 0.6662], ["Ni", "4d", 0, 0.2496, 0.7502], ["Ni", "4e", 0.5, 0.2495, 0.0841], ["Ni", "8f", 0.2469, 0.2498, 0.4177], ["Cu", "2b", 0.5, 0, 0.3341], ["Ga", "2b", 0.5, 0, 0.8345]]}}, "notes_on_the_results": {"notes": ["The relaxed crystal is itself among the listed phases, one from Alexandria."]}, "run_times": {"relaxation_and_ground_state": ["The learned potential PET-OMat, first guess at the structure, which DFT may not use (16 atoms): 8 s on 4 vCPUs (AMD EPYC).", "r²SCAN single point, 14 runs (16 atoms): from 52 s (48 k-points, spin-polarised) to 2.9 min (180 k-points, spin-polarised, light settings) on 4 vCPUs (Intel Xeon), summing to 33 min.", "r²SCAN single point, 6 runs: from 23 s (16 atoms, 192 k-points, spin-polarised, light settings) to 4.8 min (32 atoms, 648 k-points, spin-polarised) on 16 vCPUs, summing to 15 min.", "r²SCAN relaxation, 3 runs: from 21 s (16 atoms, 256 k-points, 6 steps) to 13 min (32 atoms, 648 k-points, spin-polarised, 4 steps) on 16 vCPUs, summing to 15 min.", "r²SCAN single point with band energies (16 atoms, 1,296 k-points, bands at 219 k-points, spin-polarised): 5.8 min on 16 vCPUs (Intel Xeon).", "Together these used 12 vCPU-hours."]}}